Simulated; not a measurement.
{"formula": "SrMg3SiN4", "space_group": "I4_1/a", "property": "the gap in a hybrid whose exact exchange follows the crystal's screening at every distance", "method": {"name": "a range-separated dielectric-dependent hybrid, starting from the crystal as relaxed in r²SCAN", "program": "dft", "run_in": "DD-RSH-CAM with spin–orbit coupling", "in_general": "DD-RSH-CAM (Chen et al., 2018, Phys. Rev. Materials 2, 073803) has full exact exchange at short range, and at long range a share 1/ε∞, by r²SCAN. Elements beyond Ni bring spin–orbit coupling, except beside some lanthanides. Zero-point motion is omitted. On 37 semiconductors without O or Cu, at measured cells, its mean error was 0.16 eV, and plain HSE06's 0.22. Many oxides' gaps are 0.5 to 1 eV too wide. The DFT code gives the permittivity, the screening and the levels. Our own scripts fit the range, and find the band edges, taking levels between the k-mesh's points from a like hybrid of shorter range."}, "notes": ["The DFT code calculated the crystal as relaxed in r²SCAN, with no atom moved, and made its orbitals self-consistent in the dielectric-dependent hybrid DD-RSH-CAM. Here its share of exact exchange falls from 100% at short range to 21.5% at long range, and the rest is PBE's. The share is half way down when two electrons are 0.36 Å apart."], "structure": {"origin_choice": 2, "cell": {"a": 11.519, "c": 13.543}, "sites": [["Sr", "16f", 0.2393, 0.0113, 0.3248], ["Mg", "16f", 0.0032, 0.3898, 0.8204], ["Mg", "16f", 0.0213, 0.4104, 0.5604], ["Mg", "16f", 0.0264, 0.4044, 0.0621], ["Si", "16f", 0.0358, 0.427, 0.3064], ["N", "16f", 0.0436, 0.096, 0.4171], ["N", "16f", 0.0531, 0.0767, 0.2001], ["N", "16f", 0.0804, 0.0749, 0.6856], ["N", "16f", 0.0934, 0.086, 0.9485]], "relaxed_in": "r²SCAN", "starting_structure": "a measured one from the Crystallography Open Database"}, "values": {"band_gap_by_DD-RSH-CAM_in_eV": 4.41, "excess_of_the_least_direct_gap_over_the_band_gap_by_DD-RSH-CAM_in_eV": 0.35, "electronic_permittivity_by_r²SCAN": 4.66, "inverse_range_of_the_screening_in_Å⁻¹": 1.33}, "notes_on_the_results": {"notes": ["The share at long range is the inverse of the electronic permittivity, which by perturbation theory in r²SCAN is 4.66, the mean of the principal values 4.49, 4.75 and 4.75.", "The inverse range, μ = 1.33 Å⁻¹, is fitted to the screening, as calculated at 2042 wavevectors in the random-phase approximation on r²SCAN's bands.", "Band gap in DD-RSH-CAM, with spin–orbit coupling: 4.41 eV, indirect, from a point near k = (0, 0, 0.92) to Γ. The least direct gap is 4.76 eV, at Γ. Without the coupling the band gap is the same. The change that the coupling makes was found on a coarser k-mesh. Here k is in the reciprocal axes of the conventional cell."]}, "run_times": {"this_calculation": ["r²SCAN DFPT permittivity and Born charges with their ground state (72 atoms, 16 k-points, further k-points of its own for the field's response): 1.7 min on 16 vCPUs (AMD EPYC).", "RPA@r²SCAN dielectric matrix at one q-point with its ground state (72 atoms, 1 k-point, 3,748 empty bands, 100 eV screening cutoff): 5.4 min on 16 vCPUs (Intel Xeon).", "DD-RSH-CAM single point (72 atoms, 2×2×2 k-mesh): 2.1 min on 32 vCPUs (AMD EPYC).", "DD-RSH-CAM single point (72 atoms, 4 k-points): 2.6 min on 16 vCPUs (AMD EPYC).", "DD-RSH-CAM's screened stand-in single point with band energies, 2 runs (72 atoms): 3.5 min (4 k-points, bands at 4 k-points) and 4.0 min (2×2×2 k-mesh, bands at 3 k-points) on 32 vCPUs (AMD EPYC).", "r²SCAN+SOC single point with band energies (72 atoms, 2×2×2 k-mesh, with a search for the band edges over many further k-points): 54 s on 16 vCPUs (AMD EPYC).", "DD-RSH-CAM+SOC single point (72 atoms, 4 k-points): 39 min on 32 vCPUs (Intel Xeon).", "DD-RSH-CAM's screened stand-in+SOC single point with band energies (72 atoms, 4 k-points, bands at 2 k-points): 18 min on 32 vCPUs (AMD EPYC).", "Together these used 38 vCPU-hours."]}}